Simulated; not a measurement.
{"formula": "CuCoAlO4", "space_group": "P4_122", "property": "phonon spectrum", "method": {"name": "harmonic phonons by finite displacements in r²SCAN+U", "program": "The DFT code for the forces and phonopy 4.13 for the interpolation, with our own scripts for the force constants and sums", "known_error": "In our tests of r²SCAN on magnetic insulators, mostly with a U, the highest optical frequency at Γ, without any longitudinal shift, was typically 1% from the measured one and at worst 35% (17 crystals), and the entropy, which lacks the spins' part, up to 22% too low (4)."}, "notes": ["The force constants are from frozen waves at 8 distinct wavevectors, on a superlattice that is at least 11 Å across.", "Its magnetic state has less symmetry than its space group, as has any distortion that comes with it, which can split modes, and where it makes two kinds of one named point, the softer is listed.", "The sums over the modes are given whether or not the crystal survives to each temperature, and leave out anharmonicity, thermal expansion and the spins' part.", "An instability between the calculated wavevectors could be missed, as could a weak one to a uniform strain.", "The Debye temperature is that of a Debye spectrum with the same mean frequency, and can lie far from the usual one, which rests on the sound waves.", "The dispersion's lines are in the reciprocal axes of the conventional cell, and run from Γ up to the wave that doubles the primitive cell. A point with * is interpolated, which is least sure for the lowest branches, and can make a real mode imaginary. The moments make some equivalent directions unlike. Each line is only one of those, and its indices don't say which. Without the LO–TO splitting, its longitudinal modes may be too low at ζ = 0, and any interpolated point is less sure.", "The remaining notes are on the crystal's structure and ground state.", "r²SCAN binds monovalent Cu in oxides too weakly against divalent Cu and the metal, by about 0.1 eV for each Cu atom in our test against measurement. So it makes Cu₂O unstable against CuO and Cu, though the real one is stable.", "r²SCAN+U can choose the wrong magnetic order, or give one to a crystal that really has none."], "caution": "Some of these results are doubtful; see the notes after them.", "structure": {"cell": {"a": 5.793, "c": 8.165}, "sites": [["Cu", "4a", 0, 0.2549, 0], ["Co", "4c", 0.2485, 0.2485, 0.375], ["Al", "4b", 0.5, 0.2547, 0], ["O", "8d", 0.0305, 0.2602, 0.7571], ["O", "8d", 0.2606, 0.4799, 0.983]], "relaxed_in": "r²SCAN+U (U = 2.3 eV on Co)", "starting_structure": "a calculated one from the Open Quantum Materials Database"}, "values": {"has_imaginary_modes": false, "highest_frequency_cm-1": 708, "optical_frequencies_at_gamma_cm-1": [146, 147, 153, 155, 192, 192, 193, 196, 196, 196, 198, 202, 204, 207, 207, 210, 211, 252, 253, 262, 269, 292, 293, 297, 328, 343, 350, 350, 359, 362, 381, 384, 384, 387, 389, 392, 400, 418, 424, 428, 435, 436, 436, 436, 438, 447, 450, 465, 467, 471, 481, 483, 485, 493, 499, 500, 515, 517, 533, 538, 538, 547, 548, 552, 553, 572, 574, 583, 591, 592, 597, 599, 606, 607, 617, 624, 624, 700, 701, 702, 707], "frequencies_at_zone_boundary_cm-1": {"Z": [90, 90, 90, 90, 140, 140, 172, 172, 178, 178, 189, 189, 204, 204, 207, 207, 212, 212, 218, 218, 240, 240, 240, 240, 299, 299, 331, 331, 346, 346, 362, 362, 382, 382, 386, 386, 401, 401, 405, 405, 406, 406, 409, 409, 438, 438, 444, 444, 456, 456, 469, 469, 471, 471, 484, 484, 507, 507, 509, 509, 530, 530, 535, 535, 546, 546, 548, 548, 577, 577, 592, 592, 596, 596, 613, 613, 624, 624, 629, 629, 699, 699, 706, 706], "X": [97, 100, 125, 128, 154, 160, 165, 169, 187, 189, 192, 194, 199, 203, 211, 211, 212, 213, 231, 231, 243, 244, 251, 253, 304, 312, 328, 328, 334, 335, 367, 370, 372, 381, 382, 386, 394, 396, 396, 399, 402, 412, 418, 420, 435, 437, 437, 441, 445, 459, 461, 472, 478, 484, 487, 491, 494, 508, 517, 518, 522, 525, 532, 532, 535, 550, 557, 559, 569, 575, 580, 587, 592, 600, 606, 612, 616, 619, 623, 638, 698, 698, 704, 706], "R": [107, 107, 108, 108, 145, 145, 148, 148, 185, 185, 194, 194, 203, 203, 209, 209, 223, 223, 248, 248, 260, 260, 273, 273, 302, 302, 306, 306, 320, 320, 364, 364, 380, 380, 384, 384, 396, 396, 410, 410, 414, 414, 425, 425, 435, 435, 444, 444, 453, 453, 458, 458, 467, 467, 491, 491, 500, 500, 516, 516, 519, 519, 528, 528, 538, 538, 556, 556, 576, 576, 592, 592, 598, 598, 611, 611, 627, 627, 632, 632, 695, 695, 708, 708], "M": [140, 143, 146, 146, 150, 151, 157, 159, 195, 197, 198, 198, 204, 207, 209, 210, 231, 238, 250, 250, 260, 261, 269, 281, 293, 296, 297, 304, 322, 322, 329, 339, 373, 378, 384, 384, 394, 397, 399, 404, 412, 423, 425, 434, 442, 442, 448, 450, 454, 456, 458, 471, 475, 486, 486, 496, 513, 514, 518, 518, 528, 532, 534, 545, 551, 554, 555, 562, 574, 580, 581, 585, 585, 586, 592, 604, 607, 611, 624, 624, 696, 700, 700, 702], "A": [148, 148, 152, 152, 155, 155, 156, 156, 192, 192, 197, 197, 202, 202, 215, 215, 216, 216, 239, 239, 262, 262, 264, 264, 305, 305, 322, 322, 324, 324, 343, 343, 377, 377, 390, 390, 392, 392, 400, 400, 413, 413, 416, 416, 430, 430, 444, 444, 467, 467, 474, 474, 477, 477, 479, 479, 510, 510, 522, 522, 530, 530, 539, 539, 548, 548, 560, 560, 569, 569, 579, 579, 597, 597, 605, 605, 617, 617, 623, 623, 697, 697, 702, 702]}, "dispersion_cm-1": {"(ζ, 0, 0)": {"ζ = 0": [0, 0, 0, 146, 147, 153, 155, 191, 192, 193, 196, 196, 196, 198, 202, 204, 207, 207, 210, 211, 252, 253, 262, 269, 292, 293, 297, 328, 343, 350, 350, 359, 362, 381, 384, 385, 387, 389, 392, 400, 418, 424, 428, 435, 436, 436, 436, 438, 447, 450, 465, 467, 471, 481, 483, 485, 493, 499, 500, 515, 517, 533, 538, 538, 547, 548, 552, 553, 572, 575, 583, 591, 592, 597, 599, 606, 607, 617, 624, 624, 700, 701, 702, 707], "ζ = 1/4*": [49, 66, 112, 139, 148, 153, 162, 179, 181, 188, 192, 194, 199, 201, 206, 208, 210, 212, 220, 231, 240, 245, 249, 266, 300, 309, 317, 318, 336, 355, 359, 363, 363, 378, 380, 390, 390, 393, 394, 398, 412, 414, 426, 428, 431, 435, 441, 444, 444, 453, 468, 469, 478, 482, 482, 492, 498, 503, 504, 515, 519, 529, 534, 536, 541, 546, 552, 564, 572, 573, 581, 590, 598, 600, 601, 609, 614, 621, 621, 637, 697, 700, 704, 707], "ζ = 1/2": [98, 98, 125, 129, 153, 160, 164, 169, 185, 189, 191, 194, 197, 203, 212, 212, 213, 214, 231, 232, 242, 243, 251, 253, 305, 313, 328, 330, 334, 334, 367, 370, 372, 381, 381, 386, 395, 395, 396, 399, 405, 412, 418, 418, 435, 436, 437, 444, 445, 456, 462, 475, 475, 482, 488, 494, 494, 507, 515, 518, 525, 526, 533, 533, 534, 545, 557, 561, 572, 574, 582, 593, 597, 602, 602, 613, 619, 620, 625, 653, 695, 698, 706, 707]}, "(ζ, ζ, 0)": {"ζ = 0": [0, 0, 0, 146, 147, 153, 155, 191, 192, 193, 196, 196, 196, 198, 202, 204, 207, 207, 210, 211, 252, 253, 262, 269, 292, 293, 297, 328, 343, 350, 350, 359, 362, 381, 384, 385, 387, 389, 392, 400, 418, 424, 428, 435, 436, 436, 436, 438, 447, 450, 465, 467, 471, 481, 483, 485, 493, 499, 500, 515, 517, 533, 538, 538, 547, 548, 552, 553, 572, 575, 583, 591, 592, 597, 599, 606, 607, 617, 624, 624, 700, 701, 702, 707], "ζ = 1/4*": [89, 92, 143, 149, 151, 155, 156, 173, 174, 191, 195, 196, 199, 200, 205, 213, 218, 224, 227, 231, 234, 235, 264, 271, 302, 306, 308, 322, 336, 350, 359, 362, 366, 367, 383, 385, 387, 393, 396, 406, 412, 414, 427, 428, 429, 437, 439, 445, 450, 451, 468, 471, 479, 481, 492, 497, 504, 506, 511, 512, 517, 530, 533, 539, 539, 545, 547, 568, 569, 574, 583, 591, 594, 599, 605, 607, 615, 618, 623, 625, 698, 700, 701, 706], "ζ = 1/2": [140, 143, 146, 146, 150, 151, 157, 159, 195, 197, 198, 198, 204, 207, 209, 210, 231, 238, 250, 250, 260, 261, 269, 281, 293, 296, 297, 304, 322, 322, 329, 339, 373, 378, 384, 384, 394, 397, 399, 404, 412, 423, 425, 434, 442, 442, 448, 450, 454, 456, 458, 471, 475, 486, 486, 496, 513, 514, 518, 518, 528, 532, 534, 545, 551, 554, 555, 562, 574, 580, 581, 585, 585, 586, 592, 604, 607, 611, 624, 624, 696, 700, 700, 702]}, "(0, 0, ζ)": {"ζ = 0": [0, 0, 0, 146, 147, 153, 155, 191, 192, 193, 196, 196, 196, 198, 202, 204, 207, 207, 210, 211, 252, 253, 262, 269, 292, 293, 297, 328, 343, 350, 350, 359, 362, 381, 384, 385, 387, 389, 392, 400, 418, 424, 428, 435, 436, 436, 436, 438, 447, 450, 465, 467, 471, 481, 483, 485, 493, 499, 500, 515, 517, 533, 538, 538, 547, 548, 552, 553, 572, 575, 583, 591, 592, 597, 599, 606, 607, 617, 624, 624, 700, 701, 702, 707], "ζ = 1/4*": [46, 47, 74, 125, 126, 163, 167, 183, 184, 186, 194, 197, 199, 200, 204, 205, 209, 210, 211, 214, 240, 242, 255, 256, 287, 303, 320, 329, 346, 348, 353, 356, 380, 381, 382, 388, 390, 394, 398, 402, 408, 416, 424, 426, 432, 440, 441, 446, 447, 461, 462, 469, 471, 478, 484, 484, 495, 497, 513, 525, 525, 527, 528, 535, 536, 542, 551, 560, 575, 583, 587, 590, 593, 595, 600, 610, 618, 620, 625, 631, 698, 702, 705, 707], "ζ = 1/2": [90, 90, 90, 90, 140, 140, 172, 172, 178, 178, 189, 189, 204, 204, 207, 207, 212, 212, 218, 218, 240, 240, 240, 240, 299, 299, 331, 331, 346, 346, 362, 362, 382, 382, 386, 386, 401, 401, 405, 405, 406, 406, 409, 409, 438, 438, 444, 444, 456, 456, 469, 469, 471, 471, 484, 484, 507, 507, 509, 509, 530, 530, 535, 535, 546, 546, 548, 548, 577, 577, 592, 592, 596, 596, 613, 613, 624, 624, 629, 629, 699, 699, 706, 706]}}, "density_of_states": {"bin_width_cm-1": 40, "percent_of_modes": [0, 1, 2, 5, 7, 9, 5, 4, 5, 9, 9, 9, 7, 9, 8, 7, 0, 5]}, "mean_frequency_cm-1": 404, "mean_frequency_by_element_cm-1": {"Cu": 264, "Co": 223, "Al": 413, "O": 481}, "debye_temperature_of_the_mean_frequency_K": 774, "widest_gap_cm-1": 42, "branch_groups": [{"branches": 80, "range_cm-1": [0, 653], "kinetic_energy_percent": {"O": 55, "Al": 15, "Cu": 15, "Co": 15}}, {"branches": 4, "range_cm-1": [695, 708], "kinetic_energy_percent": {"O": 97}}], "zero_point_energy_meV_per_atom": 75.0, "vibrational_free_energy_meV_per_atom": {"50 K": 75, "100 K": 74, "200 K": 69, "298 K": 57, "600 K": -15, "1000 K": -164}, "vibrational_entropy_J_per_K_mol_atoms": {"50 K": 0.4, "100 K": 2.4, "200 K": 8.6, "298 K": 14.9, "600 K": 29.5, "1000 K": 41.6}, "isochoric_heat_capacity_J_per_K_mol_atoms": {"50 K": 1.2, "100 K": 5.2, "200 K": 13.3, "298 K": 18.1, "600 K": 22.8, "1000 K": 24.2}, "isochoric_specific_heat_at_298_K_J_per_g_K": 0.592, "mean_on_site_force_constant_N_per_m": {"Cu": 307, "Co": 212, "Al": 300, "O": 235}, "rms_displacement_along_one_axis_at_298_K_Å": {"Cu": 0.057, "Co": 0.065, "Al": 0.06, "O": 0.066}, "rms_displacement_along_one_axis_at_0_K_Å": {"Cu": 0.035, "Co": 0.039, "Al": 0.042, "O": 0.05}, "rms_displacement_by_axis_at_298_K_Å": {"Cu": {"c": 0.058, "perpendicular to c": 0.057}, "Co": {"c": 0.066, "perpendicular to c": 0.064}, "Al": {"c": 0.06, "perpendicular to c": 0.06}, "O": {"c": 0.066, "perpendicular to c": 0.066}}}, "ground_state": {"method": "r²SCAN+U", "program": "dft", "energy_above_hull_meV_per_atom": 18, "magnetic_order": "antiferromagnetic", "kind_of_order_is_decided_in_this_method": false}, "notes_on_the_results": {"notes": ["No Born charges could be had, so the LO–TO splitting is left out near Γ, and the top of each band of modes may be too low. So may the highest frequency, and any gap between the bands may be too wide or not be real.", "The zone's boundary is listed only where a wave doubles the cell. The softest mode there has 31% of its kinetic energy on Co, 31% on Cu, 27% on O and 11% on Al, and moves the atoms mostly perpendicular to c.", "The forces are those of its calculated antiferromagnetic order at 0 K.", "The remaining notes are on the crystal's structure and ground state.", "One compound that might be among its lowest competing phases, Cu₅Co₁₉O₃₂ (structure by analogy, space group R3m, with 56 atoms in its primitive cell), went uncalculated, so the energy above the hull may be too low.", "The magnetic order is undecided, since the lowest states are too close to rank with confidence.", "The gap depends on the order: in r²SCAN+U and on the same k-points, another state, with a net moment of 1.0 μB per formula unit, has a gap that is 0.24 eV narrower.", "The crystal has moments on Cu, which has no U, and in our tests on such compounds the gap in r²SCAN+U was typically a third of HSE06's."]}, "run_times": {"this_property": ["r²SCAN+U single point, 196 runs (spin-polarised): from 68 s (56 atoms, 96 k-points) to 11 min (112 atoms, 48 k-points) on 16 vCPUs, summing to 15 h.", "PBEsol+U single point, 5 runs (56 atoms, 16 k-points, spin-polarised): 45 to 75 s each on 4 vCPUs (AMD EPYC), summing to 4.5 min.", "PBEsol+U single point, 3 runs (56 atoms, spin-polarised): from 16 s (16 k-points) to 83 s (96 k-points) on 16 vCPUs, summing to 2.2 min.", "PBEsol+U search for the lowest filling of the orbitals (56 atoms, 4 k-points, spin-polarised, light settings): 4.7 min on 16 vCPUs (AMD EPYC).", "PBEsol+U relaxation (56 atoms, 36 k-points, spin-polarised, 6 steps): 73 s on 16 vCPUs (Intel Xeon).", "PBEsol+U single point with band energies, 3 runs (56 atoms, 80 k-points, spin-polarised): from 37 s (bands at 7 k-points) to 1.8 min (bands at 30 k-points) on 16 vCPUs, summing to 4.0 min.", "phonopy, phonon spectrum and thermal properties from given force constants (28 atoms): 3 s on 4 vCPUs (AMD EPYC).", "phonopy, phonon density of states from given force constants (28 atoms): 2 s on 4 vCPUs (AMD EPYC).", "phonopy, phonon dispersion from given force constants (28 atoms): 2 s on 4 vCPUs (AMD EPYC).", "Together these used 247 vCPU-hours."]}}